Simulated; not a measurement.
{"formula": "InAlF6", "space_group": "P-31c", "property": "spin–orbit splittings at the band edges", "method": {"name": "r²SCAN with spin–orbit coupling", "program": "dft", "known_error": "In our tests on 11 semiconductors with no atom heavier than tellurium, r²SCAN's split-off energies were typically 5% under the measured ones (in Carrier and Wei, arXiv:cond-mat/0403409), while its gaps are usually too narrow, and its spin splittings have had only one test against measurement (Sakano et al., arXiv:1205.3005)."}, "notes": ["The bands, and so the gap, were made self-consistent with spin–orbit coupling, with no atom moved.", "The crystal has an inversion, which with time reversal keeps every level twofold, so no band's spins are split.", "Coordinates of k are in the reciprocal axes of the conventional cell.", "The remaining notes are on the crystal's structure and ground state.", "The gap of a halide in r²SCAN is typically 25 to 35% too narrow, by our tests."], "caution": "The crystal's structure or ground state is in some doubt; see the notes after the results.", "structure": {"cell": {"a": 4.924, "c": 9.149}, "sites": [["In", "2c", "1/3", "2/3", 0.25], ["Al", "2b", 0, 0, 0], ["F", "12i", 0.0169, 0.3074, 0.1147]], "relaxed_in": "r²SCAN", "starting_structure": "a calculated one from the Alexandria database"}, "values": {"r²SCAN_gap_without_the_coupling_eV": 6.13, "r²SCAN_gap_with_the_coupling_eV": 6.13, "valence_top_at": "near k = (0.67, −0.33, 0.08)", "conduction_bottom_at": "Γ", "valence_spin_splitting_meV": 0, "valence_spin_splitting_coefficient_α_eV_Å": 0, "conduction_spin_splitting_meV": 0, "conduction_spin_splitting_coefficient_α_eV_Å": 0}, "ground_state": {"method": "r²SCAN", "program": "dft", "energy_above_hull_meV_per_atom": 10, "magnetic_order": "none"}, "notes_on_the_results": {"notes": ["Without the coupling, neither edge is a threefold level that lies clear of the other bands, so no split-off energy is given.", "The remaining notes are on the crystal's structure and ground state.", "Another structure of this formula, one from Alexandria in space group R-3, lies 10 meV per atom below the crystal."]}, "run_times": {"this_property": ["r²SCAN+SOC single point with band energies (16 atoms, 75 k-points, with a search for the band edges over many further k-points): 11 s on 16 vCPUs (AMD EPYC)."]}}